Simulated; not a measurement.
{"series": "Ions by the loss of H from InHₙ, in the gas", "what_changes": "the number of H ligands, n", "about": "These values are gathered from the members' own records, and the series may have further members that aren't given here. A pair of members is compared in the methods that have both. The methods disagree on it if two put it in opposite orders, each by more than any stated margin, and it's otherwise too close to tell if one is within that margin. Signs are counted likewise. A percentage is null where the mean size is within the margin. Agreement between methods doesn't show that they're right.", "quantities": [{"quantity": "the threshold at 0 K of dissociative attachment, with the electron on what is lost, in eV", "methods_and_checks": ["A threshold is the least energy that an electron has to bring for the parts at rest, with no barrier or resonance calculated, and a negative one means that the step gives out energy. Single points in PySCF, in a triple-zeta basis with diffuse functions (quadruple zeta for CCSD(T)), on ωB97X-D3(BJ) structures, with a shared spin–orbit shift and, unless the value is vertical, zero-point energy. A member may never have been made. Each ion has the lowest form that any start reached. Other isomers weren't searched for, and may lie lower. Thresholds of attachment aren't checked against measurements."], "members": [{"member": "e⁻ + InH → In + H⁻", "ωB97M-V": 1.72, "PBE0-D3(BJ)": 1.78, "r²SCAN-D4": 1.74, "B2GP-PLYP-D3(BJ)": 1.86, "CCSD(T)": 1.74}, {"member": "e⁻ + InH2 → InH + H⁻", "ωB97M-V": 0.69, "PBE0-D3(BJ)": 0.84, "r²SCAN-D4": 0.88, "B2GP-PLYP-D3(BJ)": 0.8, "CCSD(T)": 0.64}, {"member": "e⁻ + InH3 → InH2 + H⁻", "ωB97M-V": 2.3, "PBE0-D3(BJ)": 2.33, "r²SCAN-D4": 2.25, "B2GP-PLYP-D3(BJ)": 2.44, "CCSD(T)": 2.32}], "agreement": {"margin": 0.05, "all methods": {"on_each_member's_sign": {"agree": 3, "disagree": 0}, "on_each_pair's_order": {"agree": 3, "disagree": 0}}, "PBE0-D3(BJ) against ωB97M-V": {"on_each_member's_sign": {"agree": 3, "disagree": 0}, "on_each_pair's_order": {"agree": 3, "disagree": 0}, "mean_difference": 0.08, "mean_absolute_difference_as_percent_of_the_mean_size": 5.1, "mean_absolute_difference_in_changes_between_members_as_percent_of_their_mean_size": 7.5}, "r²SCAN-D4 against ωB97M-V": {"on_each_member's_sign": {"agree": 3, "disagree": 0}, "on_each_pair's_order": {"agree": 3, "disagree": 0}, "mean_difference": 0.0533, "mean_absolute_difference_as_percent_of_the_mean_size": 5.5, "mean_absolute_difference_in_changes_between_members_as_percent_of_their_mean_size": 14.9}, "B2GP-PLYP-D3(BJ) against ωB97M-V": {"on_each_member's_sign": {"agree": 3, "disagree": 0}, "on_each_pair's_order": {"agree": 3, "disagree": 0}, "mean_difference": 0.13, "mean_absolute_difference_as_percent_of_the_mean_size": 8.3, "mean_absolute_difference_in_changes_between_members_as_percent_of_their_mean_size": 1.9}, "CCSD(T) against ωB97M-V": {"on_each_member's_sign": {"agree": 3, "disagree": 0}, "on_each_pair's_order": {"agree": 3, "disagree": 0}, "mean_difference": -0.00333, "mean_absolute_difference_as_percent_of_the_mean_size": 1.9, "mean_absolute_difference_in_changes_between_members_as_percent_of_their_mean_size": 4.3}}}, {"quantity": "the threshold at 0 K of dissociative ionisation, in eV", "methods_and_checks": ["A threshold is the least energy that an electron has to bring for the parts at rest, with no barrier or resonance calculated, and a negative one means that the step gives out energy. Single points in PySCF, in a triple-zeta basis with diffuse functions (quadruple zeta for CCSD(T)), on ωB97X-D3(BJ) structures, with a shared spin–orbit shift and, unless the value is vertical, zero-point energy. A member may never have been made. Each ion has the lowest form that any start reached. Other isomers weren't searched for, and may lie lower. The check that follows covers only the members that are marked as within it. On 16 measured thresholds of dissociative ionisation (of halomethanes, three hydrides and three carbonyls), ωB97M-V is off by a mean of 0.25 eV (2.1%), which passes the limit of 3% that was set beforehand, as do its trends."], "members": [{"member": "e⁻ + InH → In⁺ + H + 2 e⁻", "ωB97M-V": 8.24, "PBE0-D3(BJ)": 8.19, "r²SCAN-D4": 8.33, "B2GP-PLYP-D3(BJ)": 8.1, "CCSD(T)": 8.21}, {"member": "e⁻ + InH2 → InH⁺ + H + 2 e⁻", "ωB97M-V": 9.48, "PBE0-D3(BJ)": 9.34, "r²SCAN-D4": 9.44, "B2GP-PLYP-D3(BJ)": 9.25, "CCSD(T)": 9.4}, {"member": "e⁻ + InH3 → InH2⁺ + H + 2 e⁻", "ωB97M-V": 9.72, "PBE0-D3(BJ)": 9.62, "r²SCAN-D4": 9.72, "B2GP-PLYP-D3(BJ)": 9.6, "CCSD(T)": 9.72}], "agreement": {"margin": 0.05, "all methods": {"on_each_member's_sign": {"agree": 3, "disagree": 0}, "on_each_pair's_order": {"agree": 3, "disagree": 0}}, "PBE0-D3(BJ) against ωB97M-V": {"on_each_member's_sign": {"agree": 3, "disagree": 0}, "on_each_pair's_order": {"agree": 3, "disagree": 0}, "mean_difference": -0.0967, "mean_absolute_difference_as_percent_of_the_mean_size": 1.1, "mean_absolute_difference_in_changes_between_members_as_percent_of_their_mean_size": 6.1}, "r²SCAN-D4 against ωB97M-V": {"on_each_member's_sign": {"agree": 3, "disagree": 0}, "on_each_pair's_order": {"agree": 3, "disagree": 0}, "mean_difference": 0.0167, "mean_absolute_difference_as_percent_of_the_mean_size": 0.5, "mean_absolute_difference_in_changes_between_members_as_percent_of_their_mean_size": 8.8}, "B2GP-PLYP-D3(BJ) against ωB97M-V": {"on_each_member's_sign": {"agree": 3, "disagree": 0}, "on_each_pair's_order": {"agree": 3, "disagree": 0}, "mean_difference": -0.163, "mean_absolute_difference_as_percent_of_the_mean_size": 1.8, "mean_absolute_difference_in_changes_between_members_as_percent_of_their_mean_size": 7.4}, "CCSD(T) against ωB97M-V": {"on_each_member's_sign": {"agree": 3, "disagree": 0}, "on_each_pair's_order": {"agree": 3, "disagree": 0}, "mean_difference": -0.0367, "mean_absolute_difference_as_percent_of_the_mean_size": 0.4, "mean_absolute_difference_in_changes_between_members_as_percent_of_their_mean_size": 5.4}}}, {"quantity": "the threshold at 0 K of dissociative attachment, with the electron on what remains, in eV", "methods_and_checks": ["A threshold is the least energy that an electron has to bring for the parts at rest, with no barrier or resonance calculated, and a negative one means that the step gives out energy. Single points in PySCF, in a triple-zeta basis with diffuse functions (quadruple zeta for CCSD(T)), on ωB97X-D3(BJ) structures, with a shared spin–orbit shift and, unless the value is vertical, zero-point energy. A member may never have been made. Each ion has the lowest form that any start reached. Other isomers weren't searched for, and may lie lower. Thresholds of attachment aren't checked against measurements."], "members": [{"member": "e⁻ + InH → In⁻ + H", "note": "One determinant may give only part of the spin–orbit lowering of the free In⁻, so thresholds that produce it may be too high.", "ωB97M-V": 2.24, "PBE0-D3(BJ)": 1.99, "r²SCAN-D4": 1.97, "B2GP-PLYP-D3(BJ)": 2.14, "CCSD(T)": 2.16}, {"member": "e⁻ + InH2 → InH⁻ + H", "ωB97M-V": 1.19, "PBE0-D3(BJ)": 1.05, "r²SCAN-D4": 1.1, "B2GP-PLYP-D3(BJ)": 1.06, "CCSD(T)": 1.07}, {"member": "e⁻ + InH3 → InH2⁻ + H", "ωB97M-V": 1.71, "PBE0-D3(BJ)": 1.59, "r²SCAN-D4": 1.62, "B2GP-PLYP-D3(BJ)": 1.63, "CCSD(T)": 1.63}], "agreement": {"margin": 0.05, "all methods": {"on_each_member's_sign": {"agree": 3, "disagree": 0}, "on_each_pair's_order": {"agree": 3, "disagree": 0}}, "PBE0-D3(BJ) against ωB97M-V": {"on_each_member's_sign": {"agree": 3, "disagree": 0}, "on_each_pair's_order": {"agree": 3, "disagree": 0}, "mean_difference": -0.17, "mean_absolute_difference_as_percent_of_the_mean_size": 9.9, "mean_absolute_difference_in_changes_between_members_as_percent_of_their_mean_size": 12.4}, "r²SCAN-D4 against ωB97M-V": {"on_each_member's_sign": {"agree": 3, "disagree": 0}, "on_each_pair's_order": {"agree": 3, "disagree": 0}, "mean_difference": -0.15, "mean_absolute_difference_as_percent_of_the_mean_size": 8.8, "mean_absolute_difference_in_changes_between_members_as_percent_of_their_mean_size": 17.1}, "B2GP-PLYP-D3(BJ) against ωB97M-V": {"on_each_member's_sign": {"agree": 3, "disagree": 0}, "on_each_pair's_order": {"agree": 3, "disagree": 0}, "mean_difference": -0.103, "mean_absolute_difference_as_percent_of_the_mean_size": 6.0, "mean_absolute_difference_in_changes_between_members_as_percent_of_their_mean_size": 4.8}, "CCSD(T) against ωB97M-V": {"on_each_member's_sign": {"agree": 3, "disagree": 0}, "on_each_pair's_order": {"agree": 3, "disagree": 0}, "mean_difference": -0.0933, "mean_absolute_difference_as_percent_of_the_mean_size": 5.4, "mean_absolute_difference_in_changes_between_members_as_percent_of_their_mean_size": 3.8}}}]}